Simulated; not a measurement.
{"formula": "Sc2NiRh", "space_group": "P4/mmm", "property": "plasma frequency and Fermi velocity", "method": {"name": "r²SCAN", "program": "The DFT code and BoltzTraP2 26.3.1", "known_error": "In our tests on 28 metals, its plasma frequencies missed the measured ones by 13% in the median and were mostly too high, most of all in the magnets Fe and FeSn, at 1.7 and 2.6 times the measured."}, "notes": ["BoltzTraP2 interpolated the bands from 720 irreducible k-points. The sums over the Fermi surface are at 300 K, without spin–orbit coupling. The plasma frequency is Drude's, unscreened. All electrons are taken to have one mean free path λ, which isn't calculated. Correlations that make electrons heavier are left out."], "values": {"plasma_frequency_eV": 5.68, "rms_fermi_velocity_1e5_m_per_s": 6.1, "resistivity_times_mean_free_path_1e-16_ohm_m2": 9.55, "lowest_plasma_frequency_eV": 4.86, "highest_plasma_frequency_eV": 6.05, "resistivity_times_mean_free_path_along_best_axis_1e-16_ohm_m2": 8.48, "resistivity_times_mean_free_path_along_worst_axis_1e-16_ohm_m2": 12.8}, "structure": {"cell": {"a": 4.519, "c": 3.163}, "sites": [["Sc", "2e", 0, 0.5, 0.5], ["Ni", "1a", 0, 0, 0], ["Rh", "1c", 0.5, 0.5, 0]], "relaxed_in": "r²SCAN", "starting_structure": "a calculated one from the Alexandria database"}, "ground_state": {"method": "r²SCAN", "program": "dft", "energy_above_hull_meV_per_atom": 19, "magnetic_order": "none"}, "notes_on_the_results": {"notes": ["The plasma frequency is 6.05 eV in the ab plane and 4.86 along c, with a root mean square of 5.68. On their own k-mesh, these sums have 0.54 states per eV and atom at the Fermi level.", "The resistivity times λ is 8.48 × 10⁻¹⁶ Ω m² in the ab plane and 12.8 along c, with a harmonic mean of 9.55."]}, "run_times": {"this_property": ["r²SCAN single point with band energies, 5 runs (4 atoms, 648 k-points): from 7 s (bands at 294 k-points) to 16 s (bands at 320 k-points) on 4 vCPUs, summing to 61 s.", "BoltzTraP2, band interpolation and Boltzmann transport, 3 runs (4 atoms, 6 bands): from 11 s (125 irreducible k-points) to 17 s (720 irreducible k-points) on 4 vCPUs (AMD EPYC), summing to 43 s.", "Together these used 6.9 vCPU-minutes."]}}